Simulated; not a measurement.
{"formula": "LuFe2", "space_group": "Fd-3m", "property": "the formation energy and the cohesive energy", "method": {"name": "the RPA on formation and cohesion, starting from the crystal as relaxed in r²SCAN", "program": "VASP 6.6.1", "as_run": ["VASP calculated the energy by the RPA, with exact exchange, on r²SCAN's orbitals, for the structure that r²SCAN relaxed, and moved no atom."], "by_quantity": ["formation energy, cohesive energy: RPA"], "in_general": "Exact exchange plus correlation in the random-phase approximation (RPA), on r²SCAN's orbitals, for the relaxed crystal, its elements and most free atoms, without vibrations. It takes metals and magnets. In our tests it missed 41 measured formation enthalpies by 0.05 eV per atom on average, and r²SCAN by 0.07. Twelve light insulators' cohesive energies were 0.1 to 0.4 eV per atom below the measurements in Goldzak et al. (2022). VASP gives the exchange and correlation energies. In a second check, our DFT code repeats them for the crystal and most elements, but no free atom. Our own scripts combine and extrapolate runs with several cutoffs, k-meshes, boxes and frozen cores.", "caveats": ["In our two tests on magnetic alloys the RPA was no surer than r²SCAN: both came within 0.02 eV per atom of CoPt's measured formation enthalpy, and bound FePt about 0.1 too strongly.", "The error is judged from the changes with the k-mesh and from tests against a second program. The cohesive energy's error also has an allowance for the free atoms, which is largest, and partly a guess, for an open d shell. Both errors leave out the RPA's own error.", "The RPA's orbitals, r²SCAN's and not PBEsol's, were chosen here partly because they matched measured energies and volumes slightly better, in tests that may have included this crystal."]}, "notes": ["VASP calculated the energy by the RPA, with exact exchange, on r²SCAN's orbitals, for the structure that r²SCAN relaxed, and moved no atom.", "In our two tests on magnetic alloys the RPA was no surer than r²SCAN: both came within 0.02 eV per atom of CoPt's measured formation enthalpy, and bound FePt about 0.1 too strongly.", "The energy of LuFe₂ is raised by an estimated 0.02 eV per atom, in step with its pure elements' when their magnetism is taken from PBEsol's orbitals, which give truer moments.", "Each code has its own such shift, which cancels in a formation energy as far as the atoms keep their elements' moments.", "The error is judged from the changes with the k-mesh and from tests against a second program. The cohesive energy's error also has an allowance for the free atoms, which is largest, and partly a guess, for an open d shell. Both errors leave out the RPA's own error. The calculations went as far as 64 k-points for LuFe₂, with reduced cutoffs on the finest mesh."], "caution": "Some of these results are doubtful; see the notes after them.", "values": {"formation_energy_by_the_RPA_in_eV_per_atom": -0.08, "cohesive_energy_by_the_RPA_in_eV_per_atom": 4.25}, "structure": {"origin_choice": 2, "cell": {"a": 7.214}, "sites": [["Lu", "8a", 0.125, 0.125, 0.125], ["Fe", "16d", 0.5, 0.5, 0.5]], "relaxed_in": "r²SCAN", "starting_structure": "a calculated one from the Materials Project"}, "notes_on_the_results": {"notes": ["Formation energy by the RPA: −0.08 ± 0.15 eV per atom, from hcp Lu (space group P6_3/mmc) and ferromagnetic bcc Fe (space group Im-3m), whose energies were found beforehand. VASP has no atomic dataset made for the empty states of Lu, and the error has a rough allowance for that. In our tests VASP's RPA bound LuS 0.27 eV per atom more weakly than is measured, where r²SCAN missed by 0.09, and it bound LuN and LuH₂ 0.13 and 0.08 more weakly than our DFT code's did. r²SCAN makes the moments of metallic Fe too large, so the magnetic part of its energy is the RPA's on PBEsol's orbitals, which in VASP raises the metal's energy by 0.03 eV for each Fe atom. Solid Lu and Fe are as r²SCAN+rVV10 relaxed them.", "r²SCAN itself gives a formation energy of −0.057 eV per atom.", "Cohesive energy by the RPA: 4.25 ± 0.44 eV per atom, from free atoms, without zero-point motion. For comparison, it gives 4.1 ± 0.5 for hcp Lu and 4.2 ± 0.6 for ferromagnetic bcc Fe, in eV per atom.", "r²SCAN itself gives a cohesive energy of 4.61 eV per atom. All of these leave out spin–orbit coupling, which lowers a free atom of Lu, whose shell is open. That alone would make a measured cohesive energy lower.", "LuFe₂ was run with spin, in the magnetic order that it was relaxed in, and r²SCAN's orbitals give it up to 2.5 μB on an atom."], "on_the_method": {"caveats": ["VASP has no atomic dataset made for the empty states of Lu, and the error has a rough allowance for that. In our tests VASP's RPA bound LuS 0.27 eV per atom more weakly than is measured, where r²SCAN missed by 0.09, and it bound LuN and LuH₂ 0.13 and 0.08 more weakly than our DFT code's did."], "uncertainty_of_the_calculation": {"formation energy": "0.15 eV per atom", "cohesive energy": "0.44 eV per atom"}}}, "run_times": {"this_calculation": ["Choice of k-meshes: 1 s on 4 vCPUs (AMD EPYC).", "VASP, r²SCAN ground state, 2 runs (6 atoms, spin-polarised): 38 s (3×3×3 k-mesh) and 5.5 min (12×12×12 k-mesh) on 16 vCPUs (Intel Xeon).", "VASP, RPA@r²SCAN total energy with its ground state (6 atoms, 3×3×3 k-mesh, 540 eV cutoff, all bands, 360 eV response cutoff, spin-polarised): 2.0 h on 32 vCPUs (Intel Xeon).", "VASP, RPA@r²SCAN total energy at reduced cutoffs with its ground state, 3 runs (6 atoms, 400 eV cutoff, bands to 220 eV, 150 eV response cutoff, spin-polarised): from 9.4 min (3×3×3 k-mesh) to 39 min (4×4×4 k-mesh) on 32 vCPUs, summing to 66 min.", "Together these used 102 vCPU-hours."]}}